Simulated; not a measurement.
{"formula": "In2CrF6", "space_group": "P-1", "property": "dielectric response", "method": {"name": "r²SCAN+U (U = 1 eV on Cr) finite displacements for the vibrations and the Born charges, by forces and Berry phases, and HSE06 perturbation theory for the electronic permittivity, at 0 K, in its magnetic order", "program": "dft", "known_error": "In our tests of this method on magnetic insulators in which HSE06 gave a value, most of them with a U, the electronic permittivity was typically 5% from the measured one (12 crystals, whose mean errors reached 10%), and the static one typically 7% (15, many measured at room temperature, whose mean errors reached 21%)."}, "notes": ["Perturbation theory here doesn't take r²SCAN with spin, so the electronic permittivity is HSE06's, on the same structure.", "The indices and the reflectance, at normal incidence, hold well below the gap and above the vibrations, and the polarisability is by Clausius and Mossotti's relation. A single permittivity is a mean over directions, and the single index and the reflectance follow from the mean electronic permittivity. The principal indices are listed lowest first, and the birefringence is their spread.", "Tensors have x along a and y in the plane of a and b, and a Born tensor is that of the atom at its site's listed position, with a row for each direction of the field. An element's sites are numbered in the structure's order.", "The listed frequencies are harmonic, at Γ and transverse, with each degenerate set given once. Stability away from Γ wasn't calculated.", "The remaining notes are on the crystal's structure and ground state.", "In our tests on five chlorides and bromides, the gap in r²SCAN with a U was up to 1.5 eV too narrow. We have tested no fluoride, whose gap may be several eV too narrow.", "r²SCAN+U can choose the wrong magnetic order, or give one to a crystal that really has none."], "caution": "Some of these results are doubtful; see the notes after them.", "structure": {"cell": {"a": 5.263, "b": 5.101, "c": 5.265, "alpha": 102.16, "beta": 95.75, "gamma": 85.65}, "sites": [["In", "2i", 0.3381, 0.3259, 0.5509], ["Cr", "1a", 0, 0, 0], ["F", "2i", 0.0373, 0.7324, 0.6607], ["F", "2i", 0.1711, 0.2736, 0.8737], ["F", "2i", 0.3687, 0.9448, 0.2792]], "relaxed_in": "r²SCAN+U (U = 1 eV on Cr)", "starting_structure": "a calculated one from the Alexandria database"}, "values": {"static_permittivity": 8.55, "electronic_permittivity": 2.8, "ionic_permittivity": 5.75, "refractive_index": 1.67, "principal_refractive_indices": [1.591, 1.65, 1.777], "birefringence": 0.186, "reflectance_below_the_gap": 0.064, "electronic_polarisability_Å3_per_formula_unit": 12.3, "static_permittivity_tensor": [[10.5, -2.44, 0], [-2.44, 9.85, -0.27], [0, -0.27, 5.33]], "electronic_permittivity_tensor": [[2.93, 0.21, -0.05], [0.21, 2.91, -0.12], [-0.05, -0.12, 2.57]], "born_charges_e": [{"site": "In", "mean": 2.7, "tensor": [[2.91, -0.11, -0.05], [-0.17, 3.0, -0.06], [-0.08, -0.06, 2.21]]}, {"site": "Cr", "mean": 2.33, "tensor": [[2.01, 0.58, 0.07], [0.36, 2.34, 0.15], [-0.08, -0.18, 2.65]]}, {"site": "F1", "mean": -1.3, "tensor": [[-1.72, 0.27, -0.14], [0.04, -0.98, -0.4], [-0.07, -0.39, -1.19]]}, {"site": "F2", "mean": -1.22, "tensor": [[-1.17, -0.55, 0.51], [-0.48, -1.2, 0.44], [0.49, 0.51, -1.28]]}, {"site": "F3", "mean": -1.35, "tensor": [[-1.02, 0.09, -0.36], [0.44, -1.98, -0.06], [-0.3, 0.03, -1.06]]}], "infrared_active_frequencies_cm-1": [81, 142, 153, 179, 201, 226, 274, 285, 330, 355, 402, 512], "permittivity_that_each_adds": [1.89, 0.29, 0.0, 1.03, 0.78, 0.02, 0.17, 0.66, 0.12, 0.25, 0.22, 0.33], "other_optical_frequencies_cm-1": [72, 102, 140, 149, 195, 219, 265, 286, 348, 354, 390, 521], "highest_polar_longitudinal_frequency_cm-1": 599}, "ground_state": {"method": "r²SCAN+U", "program": "dft", "energy_above_hull_meV_per_atom": 48, "magnetic_order": "antiferromagnetic"}, "notes_on_the_results": {"notes": ["Of the 5.75 that the ions add to the mean permittivity, 1.89 comes from the vibration at 81 cm⁻¹ (kinetic energy 59% F, 25% In and 16% Cr), 1.03 from that at 179 cm⁻¹ (76% F and 22% In) and 0.78 from that at 201 cm⁻¹ (50% F and 45% Cr). The polar vibrations' mean frequency, weighted by what each adds and taken over inverse squares, is 124 cm⁻¹.", "The lowest optical vibration's kinetic energy is 89% F and 11% In, and the highest one's 95% F.", "Where the gap without exact exchange is narrow or closed, as it is here, HSE06's electronic permittivity can be far off.", "The structure's symmetry forbids piezoelectricity.", "For comparison, the crystal was relaxed again and calculated wholly in PBEsol, with a U of 2.8 eV on Cr. Its volume there is 0.3% larger. Its gap on the k-mesh is then 1.46 eV. That gives a mean electronic permittivity of 3.29 and a static one of 9.46, with the lowest vibration at 67 cm⁻¹. That relaxation, and any run in PBEsol with phonons or Berry phases, count in this record's times, but not in its values."]}, "run_times": {"this_property": ["r²SCAN+U finite-difference Γ-point phonons with their ground state (18 atoms, 90 k-points, spin-polarised): 10 min on 16 vCPUs (Intel Xeon).", "r²SCAN+U single point with Berry-phase polarisation, 28 runs (18 atoms, 210 k-points, spin-polarised): 41 s to 2.5 min each on 16 vCPUs, summing to 41 min.", "HSE06 single point (18 atoms, 32 k-points, spin-polarised): 6.7 min on 16 vCPUs (Intel Xeon).", "HSE06 DFPT permittivity and Born charges with their ground state (18 atoms, 32 k-points, further k-points of its own for the field's response, spin-polarised): 11 min on 32 vCPUs (Intel Xeon).", "PBEsol+U single point, 4 runs (18 atoms, spin-polarised): from 10 s (24 k-points, light settings) to 19 s (40 k-points) on 4 vCPUs (AMD EPYC), summing to 53 s.", "PBEsol+U single point (18 atoms, 140 k-points, spin-polarised): 13 s on 16 vCPUs (AMD EPYC).", "PBEsol+U search for the lowest filling of the orbitals, 2 runs (18 atoms, 12 k-points, spin-polarised, light settings): 9 to 10 s each on 4 vCPUs (AMD EPYC).", "PBEsol+U relaxation (18 atoms, 40 k-points, spin-polarised, 7 steps): 25 s on 16 vCPUs (AMD EPYC).", "PBEsol+U single point with band energies, 3 runs (18 atoms, 140 k-points, spin-polarised): from 13 s (bands at 15 k-points) to 38 s (bands at 130 k-points) on 16 vCPUs (AMD EPYC), summing to 67 s.", "PBEsol+U DFPT Γ-point phonons, permittivity and Born charges with their ground state (18 atoms, 60 k-points, further k-points of its own for the field's response, spin-polarised): 89 s on 16 vCPUs (Intel Xeon).", "Together these used 22 vCPU-hours."]}}